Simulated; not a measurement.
{"formula": "HgGeSe", "space_group": "P2_1/m", "property": "surface energy and work function", "of": {"face": "(0 0 1)", "terminations": ["half a plane of Hg, with Hg at 0.46 Å beneath it as cut", "half a plane of Hg, with GeSe at 2.87 Å beneath it as cut"]}, "method": {"name": "r²SCAN+rVV10 on a slab", "program": "dft", "known_error": "In our r²SCAN tests, work functions were 0.2 eV too low on average and up to 0.7 (37 faces of 16 crystals), and five elements' mean surface energies within 21% of measurement; compounds' are untested."}, "notes": ["The surface stress is rough: in our test on one face of a metal, it went from 0.8 to 1.9 N/m with the mesh and the thickness.", "The cut leaves half of one plane on each side, and a face that ends in a whole plane can have very different values.", "The cut breaks 12.1 Hg–Hg (2.90 to 2.92 Å) and 3.0 Hg–Ge (2.89 Å) bonds per nm², besides 9.1 Hg–Se (3.33 Å) contacts, for the two new faces together.", "The slab's two sides differ, so its energy and stress are their means, and any pair of numbers is in the order of the terminations.", "The slab is bare and stoichiometric. A learned potential (PET-OMat) chose its cut and starting positions, from which r²SCAN+rVV10 relaxed it, with its middle held. A reconstruction may have been missed, and no other thickness was tried.", "The values leave out spin–orbit coupling."], "caution": "Some of these results are doubtful; see the notes after them.", "values": {"mean_surface_energy_J_per_m2": 0.42, "work_function_eV": [4.54, 4.4], "mean_tensile_surface_stress_averaged_over_directions_N_per_m": 0.5, "outer_atoms_move_out_from_slab_middle_A": [{"Hg": -0.01}, {"Hg": 0.01}]}, "structure": {"cell": {"a": 4.224, "b": 3.904, "c": 8.849, "beta": 89.88}, "sites": [["Hg", "2e", 0.2521, 0.25, 0.474], ["Ge", "2e", 0.1779, 0.25, 0.1488], ["Se", "2e", 0.232, 0.25, 0.8503]], "relaxed_in": "r²SCAN+rVV10", "starting_structure": "a calculated one from the Alexandria database", "slab": {"atoms": 24, "thickness_A": 17.7, "surface_cell": {"a": 3.9, "b": 8.45, "gamma": 90.0}}}, "ground_state": {"method": "r²SCAN+rVV10", "program": "dft", "energy_above_hull_meV_per_atom": 70, "magnetic_order": "none"}, "notes_on_the_results": {"notes": ["Relaxing forms new Hg–Hg bonds of 3.21 Å in place of severed ones.", "Another cut of this face gives 0.33 J/m², as the mean of its two sides.", "Another cut of this face, which the learned potential puts about as low or lower, wasn't calculated to the end or failed a check.", "The remaining notes are on the crystal's structure and ground state.", "The crystal's relaxation moved far from the starting structure."]}, "run_times": {"this_property": ["The learned potential PET-OMat, first guess at the structure, which DFT may not use (6 atoms): 8 s on 4 vCPUs (Intel Xeon).", "The learned potential PET-OMat, screening and relaxations of candidate slabs, 3 runs (at most 112 atoms): from 42 s (1 face) to 2.7 min (14 faces) on 16 vCPUs, summing to 4.4 min.", "r²SCAN+rVV10 relaxation in a fixed cell (12 atoms, 90 k-points, cell with vacuum, 5 steps): 1.9 min on 4 vCPUs (Intel Xeon 6975P-C).", "r²SCAN+rVV10 relaxation in a fixed cell (24 atoms, 50 k-points, cell with vacuum, 17 steps): 8.2 min on 16 vCPUs (AMD EPYC).", "r²SCAN+rVV10 single point, 3 runs: from 37 s (6 atoms, 1,456 k-points) to 2.0 min (12 atoms, 182 k-points, cell with vacuum) on 4 vCPUs, summing to 3.5 min.", "r²SCAN+rVV10 single point (24 atoms, 98 k-points, cell with vacuum): 69 s on 16 vCPUs (AMD EPYC).", "r²SCAN+rVV10 single point (12 atoms, 784 k-points): 4 s on one H100 GPU.", "r²SCAN+rVV10 relaxation in a fixed cell, 3 runs (cell with vacuum): from 37 s (12 atoms, 90 k-points, 8 steps) to 85 s (24 atoms, 50 k-points, 15 steps) on 16 vCPUs, summing to 3.2 min.", "r²SCAN+rVV10 single point, 4 runs: from 15 s (6 atoms, 1,428 k-points) to 78 s (30 atoms, 84 k-points, cell with vacuum) on 16 vCPUs (Intel Xeon), summing to 2.8 min.", "Together these used 5.6 vCPU-hours and 4 s of an H100.", "These runs were for 5 cuts of its faces together."]}}